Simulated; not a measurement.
{"formula": "FeRh6Ir", "space_group": "P4/mmm", "property": "relaxed structure and formation energy", "method": {"name": "r²SCAN", "program": "dft", "known_error": "On magnetic metals in our tests, it missed measured formation enthalpies by 0.08 eV per atom and volumes by 2% on average. Its competing phases and elements may have used any of our builds. Put on one zero, their energies agreed within 0.13 meV per atom in nine of ten, but about one magnetic run in fifty ended in another state."}, "notes": ["A learned potential took the relaxation's first steps, and DFT finished it. No distortion of lower symmetry was looked for, except any that an order of spins or orbitals brings, so the crystal may be unstable against one.", "The values with spin–orbit coupling rest on a further run, with no atom moved and the spins started along c. All the others leave it out.", "The hull is built from a list of measured and predicted phases of these elements, in the same method. Most of those were relaxed by a learned potential and then loosely by DFT, which in a few left the potential's cell as it was.", "In our tests the cohesive energies of 22 transition metals missed by 0.4 eV per atom on average, and a compound carries its elements' errors in proportion.", "The states at the Fermi level are averaged over about 0.1 eV.", "A label such as Rh1 counts that element's sites, in the structure's order.", "The formation energy is relative to ferromagnetic bcc Fe, fcc Rh and fcc Ir.", "r²SCAN puts the magnetic metals Cr, Fe and Co too low in energy beside many of their compounds, so one that has been made can seem unstable, most of all where that element is among its competing phases. In our tests, the formation energies of CoSb, Co₂P, Zr₂Co, HfCo₂, FeGe, FeSi and Cr₃Si lay about 0.1 to 0.2 eV per atom above measured ones, but those of Pt's alloys with Cr or Fe (CrPt₃, FePt, FePt₃ and Fe₃Pt) lay about as far below.", "A non-collinear magnetic order, of which none was calculated, may be lower.", "r²SCAN can give a metal moments that are too large, or that the real one lacks, and can choose the wrong order."], "structure": {"cell": {"a": 5.36, "c": 3.8}, "sites": [["Fe", "1a", 0, 0, 0], ["Rh", "2f", 0, 0.5, 0], ["Rh", "4k", 0.2497, 0.2497, 0.5], ["Ir", "1c", 0.5, 0.5, 0]], "relaxed_in": "r²SCAN", "before_relaxation": {"source": "a calculated one from the Alexandria database", "space_group": "P4/mmm", "cell": {"a": 5.417, "c": 3.823}, "sites": [["Fe", "1a", 0, 0, 0], ["Rh", "2f", 0, 0.5, 0], ["Rh", "4k", 0.249, 0.249, 0.5], ["Ir", "1c", 0.5, 0.5, 0]]}}, "values": {"formation_energy_eV_per_atom": -0.06, "energy_above_hull_meV_per_atom": 23, "cohesive_energy_eV_per_atom": 5.61, "band_gap_eV": 0.0, "states_at_fermi_level_per_eV_per_atom": 0.82, "unenhanced_sommerfeld_coefficient_mJ_per_K2_per_mol_of_atoms": 1.93, "density_g_per_cm3": 13.16, "volume_Å3_per_atom": 13.65, "magnetic_order": "antiferromagnetic", "kind_of_order_is_decided_in_this_method": true, "net_moment_μB_per_formula_unit": 0.0, "formation_energy_with_spin_orbit_eV_per_atom": -0.064, "band_gap_with_spin_orbit_eV": 0.0, "states_at_fermi_level_with_spin_orbit_per_eV_per_atom": 0.86, "dimensions_of_bonding": 3, "is_polar": false, "nearest_neighbours_Å": {"Fe–Rh": 2.68, "Rh–Ir": 2.68, "Rh–Rh": 2.68}, "neighbours": {"Fe": "12 Rh at 2.68 Å [cuboctahedron]", "Rh1": "2 Fe at 2.68 Å, 2 Ir at 2.68 Å and 8 Rh at 2.68 Å [cuboctahedron]", "Rh2": "8 Rh at 2.68 Å, 2 Fe at 2.68 Å and 2 Ir at 2.69 Å [cuboctahedron]", "Ir": "12 Rh (4 at 2.68 and 8 at 2.69 Å) [cuboctahedron]"}, "shortest_distances_of_other_pairs_Å": {"Fe–Ir": 3.79, "Fe–Fe": 3.8, "Ir–Ir": 3.8}, "lowest_mixture_of_other_formulas": [{"formula": "FeRh7", "space_group": "Fm-3m", "share_of_atoms": 0.5, "formation_energy_eV_per_atom": -0.065, "structure_is_from": "Alexandria"}, {"formula": "Rh2Ir", "space_group": "Immm", "share_of_atoms": 0.375, "formation_energy_eV_per_atom": -0.025, "structure_is_from": "Alexandria"}, {"formula": "FeRh", "space_group": "Pm-3m", "share_of_atoms": 0.125, "formation_energy_eV_per_atom": -0.235, "structure_is_from": "the Materials Project"}], "energy_above_that_mixture_meV_per_atom": 11}, "notes_on_the_results": {"notes": ["The crystal lies 23 meV per atom above another structure of this formula, one built by analogy with a form of ScRh₆Ir, in space group Fm-3m. That structure has a formation energy of −0.083 eV per atom and 13.7 Å³ per atom, and is listed with 8 atoms in its primitive cell. On its own mesh of k-points, that structure's gap is zero in r²SCAN."]}, "run_times": {"relaxation_and_ground_state": ["The learned potential PET-OMat, first guess at the structure, which DFT may not use (8 atoms): 7 s on 4 vCPUs (AMD EPYC).", "r²SCAN single point, 7 runs: from 9 s (8 atoms, 432 k-points, light settings) to 60 s (8 atoms, 784 k-points, spin-polarised) on 4 vCPUs, summing to 2.6 min.", "r²SCAN single point, 3 runs (16 atoms, spin-polarised): from 8 s (216 k-points, light settings) to 13 s (8×8×8 k-mesh) on 16 vCPUs (AMD EPYC), summing to 33 s.", "r²SCAN relaxation, 2 runs (spin-polarised): 13 s (8 atoms, 350 k-points, 6 steps) and 22 s (16 atoms, 192 k-points, 4 steps) on 16 vCPUs (Intel Xeon).", "r²SCAN single point with band energies (16 atoms, 8×8×8 k-mesh, bands at 94 k-points, spin-polarised): 26 s on 16 vCPUs (AMD EPYC).", "r²SCAN single point with density of states (16 atoms, 5×5×5 k-mesh, 10×10×10 k-mesh for the density of states, spin-polarised): 22 s on 16 vCPUs (Intel Xeon).", "r²SCAN+SOC single point with density of states (16 atoms, 5×5×5 k-mesh, 10×10×10 k-mesh for the density of states): 55 s on 16 vCPUs (AMD EPYC).", "Together these used 57 vCPU-minutes."]}}